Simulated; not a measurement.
{"formula": "PrSCl", "space_group": "P2_1/c", "property": "refractive index and optical absorption", "method": {"name": "r²SCAN+rVV10 by independent particles, moved to HSE06's gap, without excitons, local fields, phonons or spin–orbit coupling", "program": "our DFT code", "known_error": "We have no test with 4f electrons held in the core, and in our tests on 54 other crystals with direct gaps over 1.2 eV, it missed the refractive index measured below the gap by 3% on average."}, "notes": ["The 4f electrons of Pr are held in the core, so every transition from or to them is missing, and the real crystal can absorb light below these onsets.", "The onsets share the error of HSE06's gap. In our tests on six semiconductors with 4f electrons in the core, HSE06's gap was narrower than the measured one, mostly an edge of absorption, by 0.35 eV on average and by up to 0.6.", "Coordinates of k are in the reciprocal axes of the conventional cell.", "The remaining notes are on the crystal's structure and ground state.", "Pr is calculated as trivalent, with its 4f electrons held in the core, so their moment and levels are left out. Its PAW file is pslibrary's, regenerated with an added f projector that was set by agreement with VASP.", "The gap in r²SCAN+rVV10 is usually too narrow, but the 4f levels that are left out, above all Pr's and Tb's, can really lie inside a wide gap, and make the real one narrower still."], "values": {"refractive_index_at_long_wavelengths": 2.15, "electronic_permittivity": 4.61, "refractive_index_at_589_nm": 2.23, "refractive_index_at_589_nm_by_polarisation": {"nearly perpendicular to the bc plane": 2.12, "at 3° from c": 2.28, "along b": 2.29}, "birefringence_at_long_wavelengths": 0.141, "birefringence_at_589_nm": 0.175, "abbe_number": 18, "onset_of_direct_absorption_at_1_per_μm_eV": 3.77, "onset_above_band_gap_eV": 0.13, "onset_of_direct_absorption_at_10_per_μm_eV": 3.85, "direct_absorption_at_589_nm_per_μm": 0, "efficiency_of_an_ideal_solar_cell_0.5_μm_thick_by_direct_absorption_percent": 0.3}, "structure": {"cell": {"a": 6.88, "b": 6.972, "c": 7.02, "beta": 100.58}, "sites": [["Pr", "4e", 0.1906, 0.0426, 0.2915], ["S", "4e", 0.0613, 0.743, 0.5114], ["Cl", "4e", 0.432, 0.1525, 0.6733]], "relaxed_in": "r²SCAN+rVV10", "starting_structure": "a guess, made by putting other elements into another crystal's structure, and relaxing or resizing it with learned potentials"}, "ground_state": {"method": "r²SCAN+rVV10", "program": "our DFT code", "energy_above_hull_meV_per_atom": 14, "magnetic_order_without_4f_moments": "none"}, "notes_on_the_results": {"notes": ["Every transition is moved up by 0.64 eV, which makes the least direct gap 3.73 eV, as in HSE06. The band gap in HSE06 is 3.64 eV, and without phonons nothing is absorbed between the two.", "The transition across r²SCAN+rVV10's least direct gap, at the zone-boundary point k = (0.5, 0, 0), is weak: its Kane energy 2|p|²/m is 0.03 eV, as a mean over polarisations. The first transition at that point whose mean Kane energy is 1 eV or more lies 0.29 eV higher.", "Some polarisation reaches 1 per μm at 3.76 eV, and at 4.37 eV all of them do, a spread of 0.61 eV. The first polarisation lies at 3° from c and the last perpendicular to the bc plane, 85° apart.", "Up to 11 eV, the mean ε₂, smoothed by 0.1 eV, has a peak of 8.1 at 7.3 eV."]}, "run_times": {"this_property": ["Our DFT code, HSE06 single point with band energies (12 atoms, 3×3×3 k-mesh, bands at 11 k-points): 4.4 min on 16 vCPUs (Intel Xeon).", "Our DFT code, r²SCAN+rVV10 single point with independent-particle optics (12 atoms, 48 k-points, 128 bands, k·p interpolation between the k-points): 3.4 min on 4 vCPUs (Intel Xeon).", "Our DFT code, r²SCAN+rVV10 single point with independent-particle optics (12 atoms, 48 k-points, 1 k-point for the optics, 46 empty bands): 75 s on 4 vCPUs (Intel Xeon).", "Together these used 89 vCPU-minutes."]}}